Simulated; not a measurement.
{"formula": "Ba2AuSn", "space_group": "P4/mmm", "property": "orbital make-up of the electronic states", "method": {"name": "r²SCAN, with Löwdin's projections of the states", "program": "our DFT code", "known_error": "In our tests on 61 crystals, our DFT code and VASP agreed within 0.05 eV on a centre and 1 point on a share nine times in ten, but another choice of orbitals often changes a share by 10 to 60% of itself, and typically moves a centre by 0.1 eV, or by 0.3 for an early metal's d and 0.7 for a metal's p."}, "notes": ["Our DFT code projects the states on free atoms' orbitals, made orthogonal by Löwdin's method, and our own script averages over energy, so counts and shares are approximate.", "A shell's centre is the mean energy of the middle 80% of its filled states, over all its element's atoms, and its marks are the means around their 10% and 90% points. Its count includes its share of the bonds, so a formally empty shell has one too.", "Energies are from the Fermi level, and states are counted down to −12 eV, or −17 for Ba 5p, Sn 5s and Sn 5p. A shell may have gaps between its marks, so its centre is a mean and needn't be a level. Weight in a distant band can pull a mark far out, and the centre too.", "Densities of states are of both spins, and are converged to about 5%, except beside narrow peaks and in dips. Those at the Fermi level are averaged over about 0.1 eV, so beside a steep edge they take in its tail.", "The rest of the states lies in shells that aren't named, such as most elements' outer s, or in no orbital, as between the atoms. Most metals' empty p shells aren't projected on, so their neighbours' counts and shares take in part of that weight.", "The empty d shell of Ba is projected on for the shares, and not for the counts.", "The d shell of Ba is wide enough to take in part of the neighbours' states, so its weight at the Fermi level can be too high.", "These states are calculated without spin–orbit coupling, which would split Au 5d, Ba 5p and Sn 5p."], "structure": {"cell": {"a": 4.005, "c": 8.66}, "sites": [["Ba", "2g", 0, 0, 0.2368], ["Au", "1c", 0.5, 0.5, 0], ["Sn", "1d", 0.5, 0.5, 0.5]], "relaxed_in": "r²SCAN", "starting_structure": "a calculated one from the Alexandria database"}, "values": {"filled_shells": {"Ba 5p": {"electrons_per_atom": 6.0, "centre_eV": -14.15, "lower_mark_eV": -14.5, "upper_mark_eV": -13.9}, "Au 5d": {"electrons_per_atom": 9.9, "centre_eV": -4.45, "lower_mark_eV": -4.7, "upper_mark_eV": -4.2}, "Sn 5s": {"electrons_per_atom": 1.8, "centre_eV": -6.69, "lower_mark_eV": -7.3, "upper_mark_eV": -5.1}, "Sn 5p": {"electrons_per_atom": 3.6, "centre_eV": -1.27, "lower_mark_eV": -3.5, "upper_mark_eV": -0.5}}, "states_at_the_fermi_level_per_eV_per_atom": 0.58, "mean_states_per_eV_per_atom_in_ranges_from_the_fermi_level": {"−1.5 to 0 eV": 0.59, "−0.3 to 0 eV": 0.51, "0 to 0.3 eV": 0.57, "0 to 1.5 eV": 0.7}, "shares_at_the_fermi_level_percent": {"Ba 5d": 53, "Sn 5p": 23, "Sn 5s": 1, "Au 5d": 1, "the rest": 23}, "states_at_the_fermi_level_per_eV_per_atom_of_its_element": {"Ba 5d": 0.61, "Au 5d": 0.017, "Sn 5s": 0.032, "Sn 5p": 0.52}}, "ground_state": {"method": "r²SCAN", "program": "our DFT code", "energy_above_hull_meV_per_atom": 82, "magnetic_order": "none"}, "notes_on_the_results": {"notes": ["Within 1.5 eV of the Fermi level the density of states, per eV and atom and averaged over about 0.1 eV, is highest (1.40) at the upper end of that range. Within 1.5 eV of the Fermi level it is lowest (0.29) at −0.45 eV."]}, "run_times": {"this_property": ["Our DFT code, r²SCAN single point with density of states, 2 runs (4 atoms, 324 k-points, 2,048-point k-mesh for the density of states): 24 to 31 s each on 4 vCPUs (AMD EPYC).", "Of these, the runs added for the analysis of the shells (methods run: r²SCAN) used 96 vCPU-seconds.", "Of these, the runs added for the analysis of the Fermi level (methods run: r²SCAN) used 2.1 vCPU-minutes.", "A calculation may also rest on runs that weren't added for it."]}}